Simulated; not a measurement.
{"formula": "Cs2MnVS4", "space_group": "Fddd", "property": "a calculation that gave no result", "of": {"calculation": "a search for hops in a learned potential", "settings": {"ion": "S", "by": "interstitial"}}, "method": {"name": "a search for hops in a learned potential, for the crystal as relaxed in r²SCAN+rVV10", "program": "UPET 0.3.1, and the DFT code"}, "notes": ["The remaining notes are on the crystal's structure and ground state.", "Without a U, the gap in r²SCAN+rVV10 of a compound with moments on an open d shell can be several times too narrow.", "r²SCAN+rVV10 can choose the wrong magnetic order, or give one to a crystal that really has none."], "caution": "The crystal's structure or ground state is in some doubt; see the notes after the results.", "structure": {"origin_choice": 2, "cell": {"a": 5.639, "b": 13.944, "c": 24.38}, "sites": [["Cs", "16g", -0.375, 0.125, 0.3022], ["Mn", "8a", 0.125, 0.125, 0.125], ["V", "8b", 0.125, 0.125, 0.625], ["S", "32h", 0.1026, 0.2829, 0.9265]], "relaxed_in": "r²SCAN+rVV10", "starting_structure": "a calculated one from the Alexandria database"}, "ground_state": {"method": "r²SCAN+rVV10", "program": "dft", "energy_above_hull_meV_per_atom": 16, "magnetic_order": "ferrimagnetic", "kind_of_order_is_decided_in_this_method": false}, "notes_on_the_results": {"notes": ["No barrier is given for interstitial S, since the search in the learned potential failed to reach the saddle of a hop that may decide the barrier. So DFT had no sound path to calculate. The search ran in the learned potential PET-OMat, in a supercell of 64 atoms that repeats every 11.3 Å, with the crystal's lattice held. The interstitial and its saddles were then relaxed again in a cell of 320 atoms (21.9 Å), whose energies are given. The potential has no notion of charge. The interstitial can rest in several forms. Form A is a pair of S atoms 2.88 Å apart that share one S site. Form B, which is as low, is a pair of S atoms 2.88 Å apart that share one S site. Form C, which is 0.18 eV higher, is at (0.25, 0.64, 0.55), with 1 Mn at 2.29 Å, 1 V at 2.51 Å and 1 S at 2.07 Å. Form D, which is 0.19 eV higher, is at (0.00, 0.62, 0.55), with 1 Mn at 2.28 Å, 1 V at 2.50 Å and 1 S at 2.07 Å. Form E, which is 0.19 eV higher, is at (0.50, 0.63, 0.20), with 1 Mn at 2.29 Å, 1 V at 2.50 Å and 1 S at 2.07 Å. Form F, which is 0.20 eV higher, is at (0.25, 0.61, 0.71), with 1 Mn at 2.29 Å, 1 V at 2.50 Å and 1 S at 2.07 Å. Form H, which is 0.20 eV higher, is at (0.63, 0.13, 0.73), with 1 Mn at 2.22 Å and 2 S at 2.80 Å. Form G is 0.20 eV higher. Energies are counted from the interstitial's lowest form. The interstitial's lowest hops are one from form D to form E, in which 2 atoms move together, by 3.59 and 1.57 Å, with its saddle at 0.28 eV; one from form B to form F, of 1.07 Å, at 0.29 eV; one from form B to form C, in which 2 atoms move together, by 3.25 and 1.98 Å, at 0.29 eV; one from form E to form H, of 0.96 Å, at 0.30 eV; one from form A to form E, of 1.08 Å, at 0.33 eV. Of 80 candidate hops, 17 were followed to a saddle. The search dropped 7 of the 80 beforehand, for lying over about 5 eV halfway or for sliding to another resting place. As the potential relaxes them, without DFT, the hops that it followed to a saddle cross the crystal along [1 −1 0] at 0.68 eV, which is at best an upper limit. That figure doesn't count as a value. Halfway along, and roughly relaxed by the potential in the smaller cell, 3 hops whose saddles weren't reached lie at 0.29 eV, 0.31 eV and 0.50 eV. The search broke down there, so that is no result. One of their bands had its highest image at 0.46 eV when given up, which is no result either. Every barrier, place, length and energy here, but the perfect crystal's, comes from structures that the learned potential relaxed and DFT didn't. Fixed settings of the search for hops, unless a run says otherwise: BFGS relaxes the defect's forms to 0.015 eV/Å or for 150 steps, whichever comes first. Each hop is first relaxed halfway along, in up to 5 of the roomiest ways past the atoms in between. Only hops that may bear on a barrier, and a few more, get a band, by one of those ways. Another way gets one only if its middle lies below that band's top, so a lower way can be missed. A band starts with 5 to 9 images between its ends, and has springs of 1 eV/Å² and the improved tangent. FIRE moves it to 0.3 eV/Å or for 25 steps, and then, with its top image climbing and looser limits for the others, to 0.04 eV/Å or for 80 steps. A band that passes a resting place is split there. A top image that hasn't settled is then moved on its own, by BFGS. A hop is given up if its ends relax to other places, if over 0.12 eV/Å is left on its top image, or if an atom jumps over 2.2 Å between images. In a larger cell BFGS relaxes each form and saddle to 0.01 eV/Å or for 110 steps, with a saddle kept from moving along its unstable mode, or along its band if none is found. It counts as lost there if its fastest atom's distance to one of its 4 nearest neighbours changes by over 0.3 Å. Any band still running 120 minutes into the search is stopped, and so is any relaxation at 180 minutes. Fixed settings of the denser bands in PET-OMat: up to 12 hops that still have no saddle, and may decide the easiest path or the barrier that was asked for, get such bands from two starts, and keep the lower. Those have 7 to 35 images between their ends, whatever number the run has set, and springs of 5 eV/Å². FIRE moves them whole for up to 250 steps, and only then do their top images climb, by BFGS. They are given up 220 minutes into the search, and in this potential the search's other two limits on time are 180 minutes longer than usual. Within one search, any second potential only recalculates the energies, with no atom moved, and its figures aren't given here.", "The remaining notes are on the crystal's structure and ground state.", "The crystal's relaxation moved far from the starting structure.", "The magnetic order is undecided, since the lowest states are too close to rank with confidence."]}, "run_times": {"this_calculation": ["The learned potential PET-OMat, relaxations and nudged elastic bands for an interstitial's hops, then single points of the smaller cell in MACE-MPA-0 (65 atoms, at least 17 paths, minima and saddles relaxed again with 321 atoms): 3.9 h on 16 vCPUs (AMD EPYC)."]}}